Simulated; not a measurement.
{"material": "monolayer BiOI on NbSe₂", "family": "contacts to monolayer semiconductors", "design": {"channel": "BiOI", "contact": "NbSe2", "face": null}, "system": "monolayer BiOI on NbSe₂", "channel": "BiOI", "contact": "NbSe₂", "contact_structure": "2H", "contact_face": "(0001)", "method": "One unstrained sheet on a slab of the contact, relaxed in r²SCAN+rVV10 by our DFT code, with 0.1 eV of Gaussian smearing, from a structure that the learned potential PET-MAD had chosen and relaxed. The Fermi level and the electrostatic potential are from r²SCAN+rVV10 single points in our DFT code. The work of separation is from r²SCAN+rVV10 single points on the whole and its two parts, in our DFT code. The free sheet's HSE06 band edges, from our DFT code, with spin–orbit shifts from HSE06 runs with and without the coupling in our DFT code, are placed by the electrostatic potential at the sheet's innermost atoms. The values are the cells' weighted mean. The check against measurements used spin–orbit shifts from r²SCAN+rVV10 in VASP, and wasn't repeated with the shifts that are used here.", "check_against_measurements": {"summary": "Against published spectra of 18 monolayers on clean conductors (such as those of Bruix et al.), hole barriers were 0.20 eV off (root mean square, and 0.64 at worst), and the change from one channel to another 0.13 eV off, while three monolayer transistors' electron barriers (Xing et al. and Liu et al.) were 0.16 to 0.63 eV under the calculated ones. The change from one contact to another is much less sure: in those spectra it was 0.23 eV off, no better than predicting no change (0.20), and in devices, mostly of thicker flakes that were calculated as one sheet, it was 0.34 eV off against 0.42, a gain that rests on one laboratory's series, with only 5 of 14 large calculated changes measured at half their size or more. One more measured contact gave no result, as its relaxation didn't settle. A later comparison, with one spectrum each of MoSSe, WSSe, PtTe₂, phosphorene, arsenene and PbI₂ (such as that of Sakano et al.), was worse: their hole barriers were 0.38 eV off (0.73 for phosphorene), and a change of channel 0.41 eV, against 0.73 for predicting none. Beyond those, only the dichalcogenides of Mo and W, PtSe₂, InSe and GaSe were compared. The other properties, the metallic compounds and most of the other contacts weren't.", "properties": {"electron barrier": {"bar": "missed, with an error of 0.23 eV in a change of contact in spectra, against 0.20 for predicting no change, though it met the bar in devices and, over all the spectra, for a change of channel", "least_change_taken_as_resolved": "0.45 eV"}, "hole barrier": {"bar": "missed, with an error of 0.23 eV in a change of contact in spectra, against 0.20 for predicting no change, though it met the bar in devices and, over all the spectra, for a change of channel", "least_change_taken_as_resolved": "0.45 eV"}}, "failed": {"a barrier's change between two contacts, against spectra": "an error in a change of 0.23 eV, against a bar of 0.40 and 0.20 for predicting no change, though it beat that against devices"}}, "limits": "This is an ideal, clean and static contact to an undoped sheet, unlike a metal that is evaporated straight onto one. The free sheet's edges are moved rigidly, which leaves out the contact's screening of the gap and the mixing of their states. Barriers read from transistors can be far lower. Only pure Fe, Co and Ni have spin, and no charge density wave is looked for, though a contact's free top layer can relax into one. The sheet can shift one thin slab's work function by up to about 0.3 eV.", "definitions": "The electron barrier is the sheet's conduction edge less the Fermi level, and the hole barrier the Fermi level less its valence edge. The spacing is between the two facing planes of atoms. The work of separation parts the two without letting either relax.", "free_sheet": {"structure": "matlockite type", "lattice_A": [3.984, 3.984], "ionisation_energy_eV": 6.767, "electron_affinity_eV": 4.824}, "values": {"electron_barrier_eV": 0.781, "hole_barrier_eV": 1.162, "work_function_of_slab_underside_eV": 5.778, "vacuum_level_change_on_adding_sheet_eV": -0.141, "rigid_work_of_separation_J_per_m2": 0.241, "spacing_between_outer_planes_A": 3.555}, "cells": [{"contact_thickness": "2 layers", "contact_strains": [0.0282, -0.0106], "area_A2": 158.76, "weight": 0.675, "values": {"electron_barrier_eV": 0.81, "hole_barrier_eV": 1.133, "work_function_of_slab_underside_eV": 5.802, "vacuum_level_change_on_adding_sheet_eV": -0.137, "rigid_work_of_separation_J_per_m2": 0.238, "spacing_between_outer_planes_A": 3.548}, "largest_force_eV_per_A": 0.031, "structure_from_learned_potential": {"cell_A": [[3.984, 11.953, 0.0], [-11.953, 3.984, 0.0], [0.0, 0.0, 33.377]], "symbols": ["Bi", "I", "Bi", "O", "O", "I", "Bi", "I", "Bi", "O", "O", "I", "Bi", "I", "Bi", "O", "O", "I", "Bi", "I", "Bi", "O", "O", "I", "Bi", "I", "Bi", "O", "O", "I", "Bi", "I", "Bi", "O", "O", "I", "Bi", "I", "Bi", "O", "O", "I", "Bi", "I", "Bi", "O", "O", "I", "Bi", "I", "Bi", "O", "O", "I", "Bi", "I", "Bi", "O", "O", "I", "Se", "Se", "Se", "Se", "Se", "Se", "Se", "Se", "Se", "Se", "Se", "Se", "Se", "Se", "Se", "Nb", "Nb", "Nb", "Nb", "Nb", "Nb", "Nb", "Nb", "Nb", "Nb", "Nb", "Nb", "Nb", "Nb", "Nb", "Se", "Se", "Se", "Se", "Se", "Se", "Se", "Se", "Se", "Se", "Se", "Se", "Se", "Se", "Se", "Se", "Se", "Se", "Se", "Se", "Se", "Se", "Se", "Se", "Se", "Se", "Se", "Se", "Se", "Se", "Nb", "Nb", "Nb", "Nb", "Nb", "Nb", "Nb", "Nb", "Nb", "Nb", "Nb", "Nb", "Nb", "Nb", "Nb", "Se", "Se", "Se", "Se", "Se", "Se", "Se", "Se", "Se", "Se", "Se", "Se", "Se", "Se", "Se"], "positions_A": [[-9.886, 13.757, 24.507], [-7.895, 15.746, 26.377], [-7.898, 15.747, 22.063], [-9.884, 15.748, 23.285], [-7.894, 13.753, 23.286], [-9.871, 13.766, 20.186], [-9.886, 17.742, 24.506], [-7.896, 19.733, 26.376], [-7.896, 19.727, 22.062], [-9.884, 19.733, 23.283], [-7.894, 17.741, 23.287], [-9.862, 17.753, 20.191], [-9.885, 21.725, 24.503], [-7.897, 23.719, 26.376], [-7.895, 23.71, 22.058], [-9.885, 23.718, 23.28], [-7.893, 21.729, 23.284], [-9.863, 21.75, 20.191], [-5.898, 13.756, 24.505], [-3.91, 15.744, 26.375], [-3.911, 15.748, 22.056], [-5.901, 15.745, 23.285], [-3.908, 13.753, 23.278], [-5.919, 13.736, 20.199], [-5.898, 17.74, 24.507], [-3.91, 19.728, 26.376], [-3.913, 19.734, 22.058], [-5.901, 19.731, 23.286], [-3.909, 17.736, 23.28], [-5.916, 17.739, 20.194], [-5.899, 21.725, 24.508], [-3.91, 23.713, 26.377], [-3.914, 23.719, 22.06], [-5.9, 23.716, 23.286], [-3.91, 21.72, 23.283], [-5.902, 21.735, 20.187], [-1.914, 9.771, 24.502], [0.072, 11.765, 26.376], [0.072, 11.758, 22.055], [-1.916, 11.764, 23.278], [0.076, 9.776, 23.281], [-1.906, 9.799, 20.185], [-1.914, 13.756, 24.501], [0.073, 15.748, 26.374], [0.071, 15.745, 22.054], [-1.916, 15.746, 23.277], [0.075, 13.759, 23.279], [-1.914, 13.764, 20.18], [-1.915, 17.742, 24.502], [0.073, 19.731, 26.373], [0.072, 19.731, 22.055], [-1.916, 19.728, 23.279], [0.076, 17.74, 23.277], [-1.92, 17.72, 20.181], [-1.915, 21.726, 24.503], [0.074, 23.714, 26.373], [0.074, 23.716, 22.056], [-1.916, 23.712, 23.282], [0.076, 21.723, 23.277], [-1.928, 21.692, 20.19], [0.684, 10.32, 16.669], [0.429, 6.867, 16.692], [0.173, 3.412, 16.709], [-0.084, -0.048, 16.714], [-2.213, 12.164, 16.642], [-2.491, 8.705, 16.641], [-2.773, 5.259, 16.639], [-3.043, 1.815, 16.649], [-5.107, 14.049, 16.622], [-5.377, 10.608, 16.625], [-5.651, 7.149, 16.635], [-5.925, 3.68, 16.642], [-8.314, 12.431, 16.698], [-8.573, 8.976, 16.667], [-8.831, 5.531, 16.637], [-1.331, 10.374, 14.994], [-1.575, 6.92, 15.007], [-1.828, 3.472, 15.024], [1.892, 11.98, 15.038], [-4.214, 12.264, 14.97], [-4.502, 8.811, 14.976], [-4.793, 5.35, 14.98], [-5.064, 1.884, 14.985], [-7.186, 14.112, 15.037], [-7.436, 10.657, 15.02], [-7.679, 7.204, 14.994], [-7.929, 3.758, 14.974], [1.612, 8.532, 15.044], [1.327, 5.082, 15.046], [-10.906, 5.613, 15.045], [0.723, 10.313, 13.381], [0.457, 6.863, 13.38], [0.187, 3.411, 13.379], [-0.085, -0.041, 13.38], [-2.202, 12.161, 13.325], [-2.47, 8.702, 13.342], [-2.737, 5.252, 13.362], [-3.0, 1.805, 13.375], [-5.156, 14.047, 13.354], [-5.413, 10.594, 13.344], [-5.668, 7.138, 13.33], [-5.924, 3.673, 13.32], [-8.328, 12.445, 13.379], [-8.602, 8.994, 13.373], [-8.875, 5.544, 13.364], [-0.354, 8.677, 10.302], [-0.62, 5.224, 10.302], [-0.885, 1.771, 10.302], [2.833, 10.271, 10.302], [-3.276, 10.537, 10.302], [-3.542, 7.084, 10.302], [-3.807, 3.63, 10.302], [-0.088, 12.13, 10.302], [-6.198, 12.396, 10.302], [-6.464, 8.943, 10.302], [-6.729, 5.49, 10.302], [-3.01, 13.99, 10.302], [-9.386, 10.802, 10.302], [-9.651, 7.349, 10.302], [-9.917, 3.896, 10.302], [-1.24, 10.448, 8.659], [-1.505, 6.995, 8.659], [-1.771, 3.542, 8.659], [1.948, 12.042, 8.659], [-4.162, 12.308, 8.659], [-4.427, 8.854, 8.659], [-4.693, 5.401, 8.659], [-4.958, 1.948, 8.659], [-7.084, 14.167, 8.659], [-7.349, 10.714, 8.659], [-7.615, 7.261, 8.659], [-7.88, 3.807, 8.659], [1.682, 8.589, 8.659], [1.417, 5.136, 8.659], [-10.802, 5.667, 8.659], [-0.354, 8.677, 7.0], [-0.62, 5.224, 7.0], [-0.885, 1.771, 7.0], [2.833, 10.271, 7.0], [-3.276, 10.537, 7.0], [-3.542, 7.084, 7.0], [-3.807, 3.63, 7.0], [-0.088, 12.13, 7.0], [-6.198, 12.396, 7.0], [-6.464, 8.943, 7.0], [-6.729, 5.49, 7.0], [-3.01, 13.99, 7.0], [-9.386, 10.802, 7.0], [-9.651, 7.349, 7.0], [-9.917, 3.896, 7.0]]}, "structure_after_dft": {"cell_A": [[3.984, 11.953, 0.0], [-11.953, 3.984, 0.0], [0.0, 0.0, 33.377]], "symbols": ["Bi", "I", "Bi", "O", "O", "I", "Bi", "I", "Bi", "O", "O", "I", "Bi", "I", "Bi", "O", "O", "I", "Bi", "I", "Bi", "O", "O", "I", "Bi", "I", "Bi", "O", "O", "I", "Bi", "I", "Bi", "O", "O", "I", "Bi", "I", "Bi", "O", "O", "I", "Bi", "I", "Bi", "O", "O", "I", "Bi", "I", "Bi", "O", "O", "I", "Bi", "I", "Bi", "O", "O", "I", "Se", "Se", "Se", "Se", "Se", "Se", "Se", "Se", "Se", "Se", "Se", "Se", "Se", "Se", "Se", "Nb", "Nb", "Nb", "Nb", "Nb", "Nb", "Nb", "Nb", "Nb", "Nb", "Nb", "Nb", "Nb", "Nb", "Nb", "Se", "Se", "Se", "Se", "Se", "Se", "Se", "Se", "Se", "Se", "Se", "Se", "Se", "Se", "Se", "Se", "Se", "Se", "Se", "Se", "Se", "Se", "Se", "Se", "Se", "Se", "Se", "Se", "Se", "Se", "Nb", "Nb", "Nb", "Nb", "Nb", "Nb", "Nb", "Nb", "Nb", "Nb", "Nb", "Nb", "Nb", "Nb", "Nb", "Se", "Se", "Se", "Se", "Se", "Se", "Se", "Se", "Se", "Se", "Se", "Se", "Se", "Se", "Se"], "positions_A": [[-9.882, 13.758, 24.498], [-7.888, 15.749, 26.35], [-7.89, 15.752, 22.056], [-9.881, 15.75, 23.278], [-7.89, 13.754, 23.279], [-9.869, 13.756, 20.204], [-9.883, 17.742, 24.496], [-7.89, 19.735, 26.35], [-7.887, 19.729, 22.055], [-9.882, 19.735, 23.276], [-7.888, 17.743, 23.279], [-9.861, 17.75, 20.208], [-9.881, 21.724, 24.494], [-7.891, 23.722, 26.351], [-7.886, 23.712, 22.054], [-9.882, 23.722, 23.274], [-7.887, 21.73, 23.278], [-9.859, 21.75, 20.214], [-5.896, 13.758, 24.495], [-3.903, 15.746, 26.349], [-3.902, 15.753, 22.053], [-5.896, 15.749, 23.277], [-3.903, 13.755, 23.272], [-5.92, 13.74, 20.216], [-5.894, 17.741, 24.497], [-3.902, 19.73, 26.351], [-3.905, 19.741, 22.052], [-5.896, 19.734, 23.278], [-3.904, 17.737, 23.273], [-5.914, 17.739, 20.206], [-5.897, 21.725, 24.499], [-3.902, 23.715, 26.351], [-3.907, 23.723, 22.055], [-5.896, 23.718, 23.279], [-3.905, 21.72, 23.276], [-5.898, 21.725, 20.197], [-1.911, 9.77, 24.495], [0.078, 11.769, 26.35], [0.078, 11.759, 22.053], [-1.913, 11.767, 23.271], [0.081, 9.778, 23.275], [-1.901, 9.798, 20.199], [-1.913, 13.756, 24.495], [0.079, 15.752, 26.348], [0.077, 15.746, 22.053], [-1.912, 15.748, 23.27], [0.078, 13.76, 23.272], [-1.912, 13.762, 20.188], [-1.913, 17.744, 24.494], [0.08, 19.734, 26.347], [0.079, 19.734, 22.054], [-1.911, 19.731, 23.272], [0.079, 17.742, 23.271], [-1.917, 17.724, 20.192], [-1.913, 21.728, 24.495], [0.08, 23.717, 26.348], [0.082, 23.719, 22.053], [-1.912, 23.715, 23.275], [0.08, 21.725, 23.271], [-1.926, 21.7, 20.201], [0.798, 10.294, 16.666], [0.539, 6.875, 16.716], [0.289, 3.388, 16.673], [0.038, -0.068, 16.697], [-2.102, 12.141, 16.607], [-2.374, 8.678, 16.621], [-2.677, 5.264, 16.658], [-2.918, 1.792, 16.605], [-5.008, 14.048, 16.656], [-5.262, 10.572, 16.597], [-5.534, 7.117, 16.63], [-5.822, 3.671, 16.682], [-8.207, 12.432, 16.733], [-8.456, 8.952, 16.63], [-8.716, 5.501, 16.645], [-1.196, 10.334, 14.984], [-1.432, 6.846, 14.991], [-1.748, 3.535, 15.006], [2.014, 11.916, 15.023], [-4.156, 12.311, 14.967], [-4.39, 8.76, 14.96], [-4.682, 5.276, 14.969], [-4.989, 1.943, 14.976], [-7.054, 14.043, 15.021], [-7.357, 10.724, 15.008], [-7.557, 7.139, 14.987], [-7.793, 3.701, 14.97], [1.76, 8.488, 15.031], [1.401, 5.13, 15.035], [-10.758, 5.572, 15.031], [0.836, 10.286, 13.365], [0.572, 6.87, 13.34], [0.307, 3.39, 13.399], [0.039, -0.062, 13.378], [-2.095, 12.139, 13.354], [-2.353, 8.678, 13.338], [-2.646, 5.257, 13.318], [-2.882, 1.782, 13.395], [-5.052, 14.05, 13.314], [-5.297, 10.568, 13.358], [-5.553, 7.106, 13.322], [-5.823, 3.666, 13.276], [-8.223, 12.444, 13.33], [-8.482, 8.969, 13.403], [-8.756, 5.511, 13.35], [-0.354, 8.677, 10.315], [-0.62, 5.224, 10.315], [-0.885, 1.771, 10.315], [2.833, 10.271, 10.315], [-3.276, 10.537, 10.315], [-3.542, 7.084, 10.315], [-3.807, 3.63, 10.315], [-0.088, 12.13, 10.315], [-6.198, 12.396, 10.315], [-6.464, 8.943, 10.315], [-6.729, 5.49, 10.315], [-3.01, 13.99, 10.315], [-9.386, 10.802, 10.315], [-9.651, 7.349, 10.315], [-9.917, 3.896, 10.315], [-1.24, 10.448, 8.669], [-1.505, 6.995, 8.669], [-1.771, 3.542, 8.669], [1.948, 12.042, 8.669], [-4.162, 12.308, 8.669], [-4.427, 8.854, 8.669], [-4.693, 5.401, 8.669], [-4.958, 1.948, 8.669], [-7.084, 14.167, 8.669], [-7.349, 10.714, 8.669], [-7.615, 7.261, 8.669], [-7.88, 3.807, 8.669], [1.682, 8.589, 8.669], [1.417, 5.136, 8.669], [-10.802, 5.667, 8.669], [-0.354, 8.677, 7.006], [-0.62, 5.224, 7.006], [-0.885, 1.771, 7.006], [2.833, 10.271, 7.006], [-3.276, 10.537, 7.006], [-3.542, 7.084, 7.006], [-3.807, 3.63, 7.006], [-0.088, 12.13, 7.006], [-6.198, 12.396, 7.006], [-6.464, 8.943, 7.006], [-6.729, 5.49, 7.006], [-3.01, 13.99, 7.006], [-9.386, 10.802, 7.006], [-9.651, 7.349, 7.006], [-9.917, 3.896, 7.006]]}}, {"contact_thickness": "2 layers", "contact_strains": [-0.0076, -0.0289], "area_A2": 190.51, "weight": 0.325, "values": {"electron_barrier_eV": 0.722, "hole_barrier_eV": 1.221, "work_function_of_slab_underside_eV": 5.728, "vacuum_level_change_on_adding_sheet_eV": -0.15, "rigid_work_of_separation_J_per_m2": 0.246, "spacing_between_outer_planes_A": 3.57}, "largest_force_eV_per_A": 0.034, "structure_from_learned_potential": {"cell_A": [[3.984, 7.969, 0.0], [-19.922, 7.969, 0.0], [0.0, 0.0, 33.573]], "symbols": ["Bi", "I", "Bi", "O", "O", "I", "Bi", "I", "Bi", "O", "O", "I", "Bi", "I", "Bi", "O", "O", "I", "Bi", "I", "Bi", "O", "O", "I", "Bi", "I", "Bi", "O", "O", "I", "Bi", "I", "Bi", "O", "O", "I", "Bi", "I", "Bi", "O", "O", "I", "Bi", "I", "Bi", "O", "O", "I", "Bi", "I", "Bi", "O", "O", "I", "Bi", "I", "Bi", "O", "O", "I", "Bi", "I", "Bi", "O", "O", "I", "Bi", "I", "Bi", "O", "O", "I", "Se", "Se", "Se", "Se", "Se", "Se", "Se", "Se", "Se", "Se", "Se", "Se", "Se", "Se", "Se", "Se", "Se", "Se", "Se", "Nb", "Nb", "Nb", "Nb", "Nb", "Nb", "Nb", "Nb", "Nb", "Nb", "Nb", "Nb", "Nb", "Nb", "Nb", "Nb", "Nb", "Nb", "Nb", "Se", "Se", "Se", "Se", "Se", "Se", "Se", "Se", "Se", "Se", "Se", "Se", "Se", "Se", "Se", "Se", "Se", "Se", "Se", "Se", "Se", "Se", "Se", "Se", "Se", "Se", "Se", "Se", "Se", "Se", "Se", "Se", "Se", "Se", "Se", "Se", "Se", "Se", "Nb", "Nb", "Nb", "Nb", "Nb", "Nb", "Nb", "Nb", "Nb", "Nb", "Nb", "Nb", "Nb", "Nb", "Nb", "Nb", "Nb", "Nb", "Nb", "Se", "Se", "Se", "Se", "Se", "Se", "Se", "Se", "Se", "Se", "Se", "Se", "Se", "Se", "Se", "Se", "Se", "Se", "Se"], "positions_A": [[-13.188, 15.079, 24.688], [-11.201, 17.071, 26.563], [-11.2, 17.066, 22.243], [-13.187, 17.068, 23.461], [-11.195, 15.083, 23.467], [-13.181, 15.101, 20.371], [-13.189, 19.063, 24.686], [-11.201, 21.053, 26.56], [-11.2, 21.052, 22.24], [-13.189, 21.049, 23.46], [-11.196, 19.064, 23.463], [-13.19, 19.058, 20.364], [-9.204, 15.081, 24.696], [-7.218, 17.071, 26.57], [-7.212, 17.062, 22.251], [-9.202, 17.07, 23.471], [-7.211, 15.08, 23.477], [-9.172, 15.087, 20.387], [-9.203, 19.064, 24.69], [-7.218, 21.057, 26.566], [-7.213, 21.048, 22.247], [-9.202, 21.056, 23.465], [-7.21, 19.067, 23.472], [-9.181, 19.091, 20.387], [-5.22, 11.087, 24.701], [-3.23, 13.076, 26.572], [-3.236, 13.08, 22.256], [-5.221, 13.081, 23.482], [-3.231, 11.082, 23.474], [-5.24, 11.096, 20.401], [-5.22, 15.075, 24.704], [-3.231, 17.064, 26.573], [-3.235, 17.066, 22.257], [-5.219, 17.067, 23.48], [-3.232, 15.069, 23.477], [-5.223, 15.091, 20.382], [-5.22, 19.064, 24.701], [-3.232, 21.052, 26.573], [-3.231, 21.049, 22.256], [-5.218, 21.053, 23.477], [-3.23, 19.058, 23.479], [-5.204, 19.067, 20.38], [-1.236, 11.084, 24.696], [0.754, 13.073, 26.565], [0.749, 13.076, 22.247], [-1.24, 13.073, 23.475], [0.752, 11.081, 23.468], [-1.241, 11.062, 20.383], [-1.236, 15.07, 24.698], [0.754, 17.058, 26.569], [0.75, 17.061, 22.252], [-1.238, 17.061, 23.48], [0.753, 15.066, 23.471], [-1.247, 15.05, 20.402], [2.749, 7.106, 24.685], [4.738, 9.096, 26.559], [4.738, 9.097, 22.237], [2.747, 9.093, 23.462], [4.741, 7.106, 23.462], [2.74, 7.094, 20.369], [2.75, 11.085, 24.687], [4.739, 13.077, 26.56], [4.734, 13.08, 22.237], [2.745, 13.075, 23.465], [4.74, 11.087, 23.462], [2.74, 11.084, 20.372], [2.75, 15.067, 24.692], [4.739, 17.058, 26.562], [4.732, 17.063, 22.241], [2.744, 17.058, 23.47], [4.737, 15.067, 23.464], [2.742, 15.064, 20.37], [0.806, 6.686, 16.854], [0.398, 3.33, 16.849], [-0.014, -0.023, 16.848], [-1.918, 8.798, 16.835], [-2.342, 5.436, 16.852], [-2.764, 2.074, 16.859], [-4.62, 10.878, 16.799], [-5.046, 7.542, 16.793], [-5.477, 4.193, 16.814], [-7.776, 9.61, 16.862], [-8.188, 6.253, 16.83], [-10.534, 11.716, 16.848], [-10.942, 8.36, 16.867], [-11.35, 5.003, 16.877], [-13.24, 13.795, 16.826], [-13.674, 10.443, 16.817], [-14.103, 7.097, 16.825], [-16.375, 12.558, 16.845], [-16.799, 9.192, 16.838], [-1.138, 6.979, 15.158], [-1.559, 3.62, 15.169], [2.01, 8.233, 15.171], [-3.84, 9.076, 15.108], [-4.265, 5.721, 15.125], [-4.697, 2.368, 15.145], [-6.607, 11.172, 15.163], [-7.02, 7.815, 15.139], [-7.418, 4.459, 15.115], [-9.732, 9.903, 15.176], [-10.163, 6.554, 15.174], [-12.467, 11.99, 15.136], [-12.875, 8.631, 15.148], [-9.307, 13.249, 15.166], [-15.19, 14.106, 15.147], [-15.625, 10.747, 15.14], [-16.046, 7.384, 15.134], [1.594, 4.877, 15.163], [-18.746, 9.492, 15.153], [0.818, 6.69, 13.481], [0.392, 3.337, 13.479], [-0.031, -0.019, 13.473], [-1.892, 8.784, 13.448], [-2.314, 5.427, 13.463], [-2.741, 2.074, 13.477], [-4.656, 10.887, 13.451], [-5.064, 7.528, 13.447], [-5.467, 4.171, 13.444], [-7.794, 9.63, 13.47], [-8.221, 6.275, 13.459], [-10.505, 11.708, 13.475], [-10.923, 8.361, 13.478], [-11.35, 5.012, 13.477], [-13.247, 13.804, 13.453], [-13.665, 10.444, 13.461], [-14.078, 7.088, 13.47], [-16.391, 12.562, 13.463], [-16.811, 9.2, 13.453], [-0.35, 5.173, 10.375], [-0.769, 1.818, 10.375], [2.796, 6.431, 10.375], [-3.076, 7.27, 10.375], [-3.495, 3.915, 10.375], [0.07, 8.528, 10.375], [-5.802, 9.367, 10.375], [-6.221, 6.012, 10.375], [-6.641, 2.656, 10.375], [-8.948, 8.109, 10.375], [-9.367, 4.753, 10.375], [-11.674, 10.206, 10.375], [-12.093, 6.85, 10.375], [-8.528, 11.464, 10.375], [-14.4, 12.303, 10.375], [-14.819, 8.948, 10.375], [-11.254, 13.561, 10.375], [-17.546, 11.045, 10.375], [-17.965, 7.689, 10.375], [-1.118, 6.99, 8.696], [-1.538, 3.635, 8.696], [2.027, 8.248, 8.696], [-3.845, 9.087, 8.696], [-4.264, 5.732, 8.696], [-4.684, 2.377, 8.696], [-6.571, 11.184, 8.696], [-6.99, 7.829, 8.696], [-7.41, 4.474, 8.696], [-9.716, 9.926, 8.696], [-10.136, 6.571, 8.696], [-12.443, 12.023, 8.696], [-12.862, 8.668, 8.696], [-9.297, 13.282, 8.696], [-15.169, 14.12, 8.696], [-15.588, 10.765, 8.696], [-16.008, 7.41, 8.696], [1.608, 4.893, 8.696], [-18.734, 9.507, 8.696], [-0.35, 5.173, 7.0], [-0.769, 1.818, 7.0], [2.796, 6.431, 7.0], [-3.076, 7.27, 7.0], [-3.495, 3.915, 7.0], [0.07, 8.528, 7.0], [-5.802, 9.367, 7.0], [-6.221, 6.012, 7.0], [-6.641, 2.656, 7.0], [-8.948, 8.109, 7.0], [-9.367, 4.753, 7.0], [-11.674, 10.206, 7.0], [-12.093, 6.85, 7.0], [-8.528, 11.464, 7.0], [-14.4, 12.303, 7.0], [-14.819, 8.948, 7.0], [-11.254, 13.561, 7.0], [-17.546, 11.045, 7.0], [-17.965, 7.689, 7.0]]}, "structure_after_dft": {"cell_A": [[3.984, 7.969, 0.0], [-19.922, 7.969, 0.0], [0.0, 0.0, 33.573]], "symbols": ["Bi", "I", "Bi", "O", "O", "I", "Bi", "I", "Bi", "O", "O", "I", "Bi", "I", "Bi", "O", "O", "I", "Bi", "I", "Bi", "O", "O", "I", "Bi", "I", "Bi", "O", "O", "I", "Bi", "I", "Bi", "O", "O", "I", "Bi", "I", "Bi", "O", "O", "I", "Bi", "I", "Bi", "O", "O", "I", "Bi", "I", "Bi", "O", "O", "I", "Bi", "I", "Bi", "O", "O", "I", "Bi", "I", "Bi", "O", "O", "I", "Bi", "I", "Bi", "O", "O", "I", "Se", "Se", "Se", "Se", "Se", "Se", "Se", "Se", "Se", "Se", "Se", "Se", "Se", "Se", "Se", "Se", "Se", "Se", "Se", "Nb", "Nb", "Nb", "Nb", "Nb", "Nb", "Nb", "Nb", "Nb", "Nb", "Nb", "Nb", "Nb", "Nb", "Nb", "Nb", "Nb", "Nb", "Nb", "Se", "Se", "Se", "Se", "Se", "Se", "Se", "Se", "Se", "Se", "Se", "Se", "Se", "Se", "Se", "Se", "Se", "Se", "Se", "Se", "Se", "Se", "Se", "Se", "Se", "Se", "Se", "Se", "Se", "Se", "Se", "Se", "Se", "Se", "Se", "Se", "Se", "Se", "Nb", "Nb", "Nb", "Nb", "Nb", "Nb", "Nb", "Nb", "Nb", "Nb", "Nb", "Nb", "Nb", "Nb", "Nb", "Nb", "Nb", "Nb", "Nb", "Se", "Se", "Se", "Se", "Se", "Se", "Se", "Se", "Se", "Se", "Se", "Se", "Se", "Se", "Se", "Se", "Se", "Se", "Se"], "positions_A": [[-13.194, 15.077, 24.674], [-11.203, 17.074, 26.531], [-11.199, 17.063, 22.237], [-13.19, 17.069, 23.447], [-11.197, 15.083, 23.46], [-13.181, 15.095, 20.377], [-13.194, 19.062, 24.668], [-11.202, 21.054, 26.526], [-11.198, 21.051, 22.229], [-13.191, 21.049, 23.444], [-11.198, 19.064, 23.452], [-13.194, 19.056, 20.364], [-9.21, 15.08, 24.688], [-7.22, 17.073, 26.545], [-7.208, 17.06, 22.249], [-9.204, 17.071, 23.465], [-7.211, 15.079, 23.475], [-9.178, 15.084, 20.402], [-9.209, 19.062, 24.68], [-7.22, 21.06, 26.538], [-7.211, 21.044, 22.244], [-9.205, 21.056, 23.455], [-7.21, 19.067, 23.468], [-9.181, 19.086, 20.397], [-5.222, 11.084, 24.698], [-3.228, 13.073, 26.548], [-3.234, 13.083, 22.257], [-5.223, 13.081, 23.48], [-3.232, 11.08, 23.472], [-5.24, 11.086, 20.415], [-5.223, 15.072, 24.701], [-3.229, 17.062, 26.551], [-3.235, 17.069, 22.257], [-5.221, 17.067, 23.479], [-3.234, 15.067, 23.477], [-5.23, 15.079, 20.397], [-5.224, 19.063, 24.697], [-3.232, 21.052, 26.55], [-3.229, 21.049, 22.254], [-5.22, 21.052, 23.474], [-3.232, 19.056, 23.478], [-5.206, 19.059, 20.391], [-1.236, 11.082, 24.686], [0.758, 13.07, 26.536], [0.75, 13.078, 22.24], [-1.241, 13.073, 23.469], [0.75, 11.081, 23.457], [-1.246, 11.061, 20.39], [-1.237, 15.068, 24.692], [0.757, 17.055, 26.542], [0.753, 17.063, 22.25], [-1.24, 17.061, 23.477], [0.752, 15.065, 23.465], [-1.254, 15.049, 20.413], [2.745, 7.105, 24.666], [4.738, 9.096, 26.524], [4.74, 9.098, 22.223], [2.745, 9.094, 23.447], [4.74, 7.106, 23.448], [2.737, 7.094, 20.37], [2.748, 11.082, 24.67], [4.74, 13.075, 26.526], [4.735, 13.082, 22.222], [2.744, 13.076, 23.452], [4.738, 11.086, 23.447], [2.736, 11.087, 20.373], [2.749, 15.064, 24.678], [4.743, 17.056, 26.53], [4.732, 17.064, 22.228], [2.743, 17.058, 23.46], [4.735, 15.067, 23.451], [2.738, 15.064, 20.373], [0.816, 6.697, 16.84], [0.406, 3.342, 16.834], [-0.007, -0.009, 16.83], [-1.913, 8.806, 16.818], [-2.334, 5.444, 16.835], [-2.756, 2.085, 16.842], [-4.618, 10.887, 16.778], [-5.045, 7.545, 16.769], [-5.476, 4.197, 16.79], [-7.764, 9.627, 16.836], [-8.181, 6.266, 16.808], [-10.518, 11.73, 16.826], [-10.924, 8.375, 16.847], [-11.335, 5.018, 16.851], [-13.232, 13.809, 16.806], [-13.661, 10.458, 16.79], [-14.087, 7.112, 16.8], [-16.363, 12.572, 16.828], [-16.789, 9.205, 16.822], [-1.13, 6.986, 15.147], [-1.552, 3.628, 15.156], [2.021, 8.243, 15.157], [-3.838, 9.085, 15.092], [-4.258, 5.727, 15.108], [-4.688, 2.376, 15.13], [-6.591, 11.186, 15.136], [-7.012, 7.827, 15.116], [-7.418, 4.469, 15.096], [-9.718, 9.919, 15.155], [-10.148, 6.571, 15.151], [-12.451, 12.004, 15.118], [-12.856, 8.646, 15.129], [-9.291, 13.266, 15.147], [-15.183, 14.126, 15.13], [-15.618, 10.762, 15.124], [-16.037, 7.395, 15.119], [1.605, 4.889, 15.15], [-18.738, 9.508, 15.139], [0.828, 6.699, 13.476], [0.401, 3.348, 13.473], [-0.022, -0.005, 13.463], [-1.883, 8.789, 13.442], [-2.303, 5.434, 13.456], [-2.731, 2.081, 13.47], [-4.646, 10.894, 13.433], [-5.056, 7.535, 13.433], [-5.46, 4.177, 13.434], [-7.783, 9.643, 13.457], [-8.21, 6.285, 13.443], [-10.493, 11.721, 13.464], [-10.91, 8.375, 13.464], [-11.338, 5.027, 13.463], [-13.237, 13.815, 13.443], [-13.656, 10.456, 13.452], [-14.068, 7.101, 13.46], [-16.38, 12.575, 13.454], [-16.8, 9.211, 13.446], [-0.35, 5.173, 10.393], [-0.769, 1.818, 10.393], [2.796, 6.431, 10.393], [-3.076, 7.27, 10.393], [-3.495, 3.915, 10.393], [0.07, 8.528, 10.393], [-5.802, 9.367, 10.393], [-6.221, 6.012, 10.393], [-6.641, 2.656, 10.393], [-8.948, 8.109, 10.393], [-9.367, 4.753, 10.393], [-11.674, 10.206, 10.393], [-12.093, 6.85, 10.393], [-8.528, 11.464, 10.393], [-14.4, 12.303, 10.393], [-14.819, 8.948, 10.393], [-11.254, 13.561, 10.393], [-17.546, 11.045, 10.393], [-17.965, 7.689, 10.393], [-1.118, 6.99, 8.718], [-1.538, 3.635, 8.718], [2.027, 8.248, 8.718], [-3.845, 9.087, 8.718], [-4.264, 5.732, 8.718], [-4.684, 2.377, 8.718], [-6.571, 11.184, 8.718], [-6.99, 7.829, 8.718], [-7.41, 4.474, 8.718], [-9.716, 9.926, 8.718], [-10.136, 6.571, 8.718], [-12.443, 12.023, 8.718], [-12.862, 8.668, 8.718], [-9.297, 13.282, 8.718], [-15.169, 14.12, 8.718], [-15.588, 10.765, 8.718], [-16.008, 7.41, 8.718], [1.608, 4.893, 8.718], [-18.734, 9.507, 8.718], [-0.35, 5.173, 7.028], [-0.769, 1.818, 7.028], [2.796, 6.431, 7.028], [-3.076, 7.27, 7.028], [-3.495, 3.915, 7.028], [0.07, 8.528, 7.028], [-5.802, 9.367, 7.028], [-6.221, 6.012, 7.028], [-6.641, 2.656, 7.028], [-8.948, 8.109, 7.028], [-9.367, 4.753, 7.028], [-11.674, 10.206, 7.028], [-12.093, 6.85, 7.028], [-8.528, 11.464, 7.028], [-14.4, 12.303, 7.028], [-14.819, 8.948, 7.028], [-11.254, 13.561, 7.028], [-17.546, 11.045, 7.028], [-17.965, 7.689, 7.028]]}}], "notes_on_the_results": {"notes": ["in the first cell, the contact's top layer has distorted, by up to 0.10 Å, as in a charge density wave that fits this cell or by the sheet's pull, while the slab's bottom was held flat, so the barriers and the step in the vacuum level include any change that this makes in the contact"]}, "run_times": ["starting structure from the learned potential PET-MAD, 2 runs (150 to 186 atoms): 43 to 52 s each on 16 vCPUs (Intel Xeon).", "r²SCAN+rVV10 relaxation in our DFT code, 2 runs (150 to 186 atoms): 2,070 to 4,906 s each on 60 vCPUs (AMD EPYC).", "r²SCAN+rVV10 single point in our DFT code, 2 runs (150 to 186 atoms): 519 to 564 s each on 60 vCPUs (AMD EPYC).", "r²SCAN+rVV10 single points on the whole and its two parts in our DFT code, 2 runs (150 to 186 atoms): 348 to 424 s each on 60 vCPUs (AMD EPYC, Intel Xeon).", "HSE06 run on the free sheet of BiOI for its spin–orbit shifts, without the coupling, started from r²SCAN, in our DFT code (6 atoms): 30 s on 16 vCPUs (Intel Xeon).", "HSE06 run on the free sheet of BiOI for its spin–orbit shifts, with the coupling, started from r²SCAN, in our DFT code (6 atoms): 369 s on 16 vCPUs (Intel Xeon)."]}